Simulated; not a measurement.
{"formula": "C2H4ONF", "space_group": "P-1", "property": "orbital make-up of the electronic states", "method": {"name": "r²SCAN+rVV10, with Löwdin's projections of the states", "program": "our DFT code", "known_error": "In our tests on 61 crystals, our DFT code and VASP agreed within 0.05 eV on a centre and 1 point on a share nine times in ten, but another choice of orbitals often changes a share by 10 to 60% of itself, and typically moves a centre by 0.1 eV, or by 0.3 for an early metal's d and 0.7 for a metal's p."}, "notes": ["Our DFT code projects the states on free atoms' orbitals, made orthogonal by Löwdin's method, and our own script averages over energy, so counts and shares are approximate.", "A shell's centre is the mean energy of the middle 80% of its filled states, over all its element's atoms, and its marks are the means around their 10% and 90% points. Its count includes its share of the bonds, so a formally empty shell has one too.", "What a shell has below the lowest energy that is counted, as in the 2s bands of N, O and F, is left out, so its count can be short.", "Energies are from the valence-band top, and states are counted down to −12 eV. A shell may have gaps between its marks, so its centre is a mean and needn't be a level. Weight in a distant band can pull a mark far out, and the centre too.", "The shares of the highest filled and the lowest empty state are means over any states that are degenerate with them. Those within 0.3 eV can differ, since a flatter band nearby can outweigh that state.", "The rest of the states lies in shells that aren't named, such as most elements' outer s, or in no orbital, as between the atoms.", "The remaining notes are on the crystal's structure and ground state.", "In a crystal of molecules, the gap in r²SCAN+rVV10 was typically 35 to 45% narrower than by G₀W₀ in our tests."], "values": {"filled_shells": {"C 2p": {"electrons_per_atom": 2.2, "centre_eV": -5.3, "lower_mark_eV": -7.9, "upper_mark_eV": -2.0}, "H 1s": {"electrons_per_atom": 0.6, "centre_eV": -5.76, "lower_mark_eV": -8.9, "upper_mark_eV": -2.1}, "O 2p": {"electrons_per_atom": 4.7, "centre_eV": -2.42, "lower_mark_eV": -6.3, "upper_mark_eV": -0.2}, "N 2p": {"electrons_per_atom": 4.1, "centre_eV": -4.84, "lower_mark_eV": -9.0, "upper_mark_eV": -0.4}, "F 2p": {"electrons_per_atom": 5.2, "centre_eV": -4.41, "lower_mark_eV": -7.0, "upper_mark_eV": -2.1}}, "shares_within_0.3_eV_of_the_valence_band_top_percent": {"O 2p": 64, "N 2p": 18, "C 2p": 10, "F 2p": 4, "H 1s": 1, "the rest": 3}, "shares_within_0.3_eV_of_the_conduction_band_bottom_percent": {"C 2p": 46, "O 2p": 17, "N 2p": 14, "H 1s": 13, "the rest": 10}, "shares_of_the_highest_filled_state_percent": {"O 2p": 66, "C 2p": 14, "N 2p": 9, "F 2p": 6, "H 1s": 1, "the rest": 3}, "shares_of_the_lowest_empty_state_percent": {"C 2p": 45, "O 2p": 18, "H 1s": 14, "N 2p": 12, "the rest": 10}}, "structure": {"cell": {"a": 5.056, "b": 4.983, "c": 6.488, "alpha": 100.65, "beta": 102.59, "gamma": 98.35}, "sites": [["C", "2i", 0.1553, 0.3877, 0.1983], ["C", "2i", 0.2635, 0.6719, 0.3453], ["H", "2i", 0.1513, 0.8211, 0.279], ["H", "2i", 0.2324, 0.6685, 0.5063], ["H", "2i", 0.2568, 0.0701, 0.0077], ["H", "2i", 0.4665, 0.6518, 0.8556], ["O", "2i", 0.0941, 0.7148, 0.8345], ["N", "2i", 0.3302, 0.2613, 0.1109], ["F", "2i", 0.4556, 0.2419, 0.6363]], "relaxed_in": "r²SCAN+rVV10", "starting_structure": "a measured one from the Crystallography Open Database"}, "ground_state": {"method": "r²SCAN+rVV10", "program": "our DFT code", "energy_above_hull_meV_per_atom": 204, "magnetic_order": "none"}, "notes_on_the_results": {"notes": ["The remaining notes are on the crystal's structure and ground state.", "Its volume ends 12% smaller and its cell's b ends 7% shorter than in the measured structure from which it began. The calculation leaves out thermal and zero-point expansion."]}, "run_times": {"this_property": ["Our DFT code, r²SCAN+rVV10 single point with density of states (18 atoms, 100 k-points, 1,296-point k-mesh for the density of states): 21 s on 16 vCPUs (AMD EPYC)."]}}